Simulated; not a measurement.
{"formula": "PbFePuO5", "space_group": "C2/c", "property": "Mössbauer parameters", "of": {"nucleus": "57Fe"}, "method": {"name": "r²SCAN", "program": "dft"}, "notes": ["The parameters are for atoms at rest. Velocities are for the γ ray of 14.41 keV. They are calculated without the U, on the structure and in the magnetic order that r²SCAN+U gave. The splitting has the sign of eQVzz, for the excited level's tabulated quadrupole moment Q of +160 mb (Stone, IAEA, INDC(NDS)-0833, 2021).", "The isomer shift is against α-iron, at room temperature, from the density at the nucleus by a straight line that is fitted to the measured shifts of 37 sites. It puts iron(III) oxides about 0.1 mm/s too high, and high-spin iron(II) salts as much too low. A negative field opposes the moment. The field isn't given as a value for a crystal with a gap, or with O, S, F, Cl or Br, since in high-spin iron(III) salts the functional gives only about 55% of the measured one, and in high-spin iron(II) salts the orbital and dipolar parts, which are left out, can cancel most of it.", "Spin–orbit coupling is left out, which can move the gradients at and beside Pb and Pu. In our tests it moved some heavy elements' by next to nothing, and Bi's in Bi₂Se₃ by over half.", "The gradients are those of the magnetic state, whose order, uneven filling of the orbitals or slight distortion can give a site a gradient or an asymmetry that the structure's symmetry forbids.", "The remaining notes are on the crystal's structure and ground state.", "In our tests on oxides, the gap in r²SCAN with a U missed measured ones by 0.5 eV on average, and was about as often too wide as too narrow.", "r²SCAN+U can choose the wrong magnetic order, or give one to a crystal that really has none."], "caution": "The crystal's structure or ground state is in some doubt; see the notes after the results.", "structure": {"cell": {"a": 7.15, "b": 9.71, "c": 7.867, "beta": 114.24}, "sites": [["Pb", "4e", 0, 0.3278, 0.25], ["Fe", "4e", 0, 0.6847, 0.25], ["Pu", "4a", 0, 0, 0], ["O", "4e", 0, 0.0813, 0.25], ["O", "8f", 0.1066, 0.205, 0.6131], ["O", "8f", 0.1924, 0.4377, 0.9142]], "relaxed_in": "r²SCAN+U (U = 2.5 eV on Fe and 1 eV on Pu)", "starting_structure": "a calculated one from the Alexandria database"}, "values": {"sites": {"Fe": {"isomer_shift_mm_per_s": 0.3, "quadrupole_splitting_mm_per_s": 0.43, "Vzz_1e21_V_per_m2": 2.53, "asymmetry": 0.26, "Vzz_axis": "at 43° to its shortest bond (to O)", "contact_hyperfine_field_T": null, "spin_moment_in_atomic_sphere_μB": 3.63}}}, "ground_state": {"method": "r²SCAN+U", "program": "dft", "energy_above_hull_meV_per_atom": 133, "magnetic_order": "antiferromagnetic"}, "notes_on_the_results": {"notes": ["At Fe the calculation gives a contact hyperfine field of −23.9 T.", "By Löwdin's projections, Fe's d orbitals hold 5.92 electrons, and dxy + dx²−y² − (dxz + dyz)/2 − dz² is +0.02, with z along the axis of Vzz. These counts move charge from anions to cations, so they compare only between sites with like neighbours, and to about 0.03 electron. A positive imbalance makes Vzz more positive, but uneven p orbitals, which aren't counted, often outweigh it.", "The remaining notes are on the crystal's structure and ground state.", "The ground state's moments on plutonium are the spins alone, without the orbital moments that spin–orbit coupling brings. The real moments on plutonium, and their order, may be quite different, or they may vanish.", "The electrons with a U may settle in several states, and this is the lowest that a search found in this cell."]}, "run_times": {"this_property": ["r²SCAN single point (32 atoms, 20 k-points, spin-polarised): 3.5 min on 16 vCPUs (Intel Xeon).", "r²SCAN single point, 2 runs (32 atoms, 90 k-points, spin-polarised): 4.2 to 4.8 min each on 32 vCPUs (AMD EPYC).", "r²SCAN single point with electric field gradients (32 atoms, 90 k-points, spin-polarised): 3.7 min on 32 vCPUs (AMD EPYC).", "Together these used 7.7 vCPU-hours."]}}